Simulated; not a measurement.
{"formula": "BiCu3O6", "space_group": "Cmmm", "property": "magnetic ground state among collinear orders", "method": {"name": "r²SCAN", "program": "dft", "known_error": "On oxides and halides that come out as metals without a U in our tests, it told rightly whether a magnet has a net moment or is an antiferromagnet in 25 of 44, and gave moments to 32 of 38 that have no magnetic order. Its competing phases and elements may have used any of our builds. Put on one zero, their energies agreed within 0.13 meV per atom in nine of ten, but about one magnetic run in fifty ended in another state."}, "notes": ["The moments are spins alone, and a site's is that within a sphere whose radius is about 0.4 of its atom's shortest bond.", "A label such as Cu1 counts that element's sites, in the structure's order.", "The values with spin–orbit coupling rest on a further run, with no atom moved and the spins started along c. All the others leave it out.", "r²SCAN binds monovalent Cu in oxides too weakly against divalent Cu and the metal, by about 0.1 eV for each Cu atom in our test against measurement. So it makes Cu₂O unstable against CuO and Cu, though the real one is stable.", "Without a U, r²SCAN can turn an insulating oxide or halide with moments into a metal.", "r²SCAN can give a metal moments that are too large, or that the real one lacks, and can choose the wrong order."], "caution": "Some of these results are doubtful; see the notes after them.", "values": {"magnetic_order": "ferromagnetic", "kind_of_order_is_decided_in_this_method": true, "net_moment_μB_per_formula_unit": 4.0, "magnetisation_T": 0.42, "site_moments_μB": {"Bi": 0.1, "Cu1": 0.05, "Cu2": 0.87, "O1": 0.38, "O2": 0.31}, "spin_polarisation_at_fermi_level_percent": -96, "whole_band_gap_of_the_insulating_spin_eV": 0.53, "with_spin_orbit": {"sizes_of_spin_moments_μB": {"Cu": {"from": 0.05, "to": 0.87}, "O": 0.33}, "net_spin_moment_μB_per_formula_unit": 4.0}, "without_it_on_the_same_k_points": {"sizes_of_spin_moments_μB": {"Cu": {"from": 0.05, "to": 0.87}, "O": 0.33}, "net_spin_moment_μB_per_formula_unit": 4.0}, "list_of_orders": [{"order": "parallel spins", "energy_meV_per_magnetic_atom": 0}, {"order": "spins opposed in none of the Cu2–Cu2 pairs at 3.31 Å, half at 3.43 Å and none at 4.93 Å", "energy_meV_per_magnetic_atom": 16.7}, {"order": "spins opposed in none of the Cu2–Cu2 pairs at 3.31 Å, all at 3.43 Å and all at 4.93 Å", "energy_meV_per_magnetic_atom": 19.2}, {"order": "spins opposed in none of the Cu2–Cu2 pairs at 3.31 Å, all at 3.43 Å and none at 4.93 Å", "energy_meV_per_magnetic_atom": 26}, {"order": "spins opposed in all of the Cu2–Cu2 pairs at 3.31 Å, all at 3.43 Å and all at 4.93 Å", "energy_meV_per_magnetic_atom": 83}]}, "structure": {"cell": {"a": 6.851, "b": 9.856, "c": 3.314}, "sites": [["Bi", "2a", 0, 0, 0], ["Cu", "2b", 0.5, 0, 0], ["Cu", "4f", 0.25, 0.25, 0.5], ["O", "4j", 0, 0.161, 0.5], ["O", "8p", 0.193, 0.3728, 0]], "relaxed_in": "r²SCAN", "starting_structure": "a calculated one from the Alexandria database"}, "ground_state": {"method": "r²SCAN", "program": "dft", "energy_above_hull_meV_per_atom": 95}, "notes_on_the_results": {"notes": ["By their coarse meshes of k-points, the list's energies can be several meV off.", "The polarisation is averaged over about 0.1 eV, and is negative since it favours the minority spin.", "This is the lowest state found from 11 collinear starts. The list's distances and energies, per magnetic atom, are from rougher runs with fewer k-points, on the structure relaxed from parallel spins. With the two compared states relaxed and with the full k-points, the best other state (spins opposed in none of the pairs at 3.31 Å, all at 3.43 Å and all at 4.93 Å) lies 14.5 meV per magnetic atom higher. The list leaves out further states, from +55 up. The atoms that count as magnetic here are 2/3 of the Cu.", "It is a half-metal, with its gap in the majority spin."]}}